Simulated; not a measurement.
{"formula": "Sc2NbC2", "space_group": "R-3m", "property": "relaxed structure and formation energy", "method": {"name": "r²SCAN", "program": "dft", "known_error": "On alloys and other crystals with few anions or none in our tests, it missed measured formation enthalpies by 0.05 eV per atom and volumes by 1.5% on average. Its competing phases and elements may have used one too. Put on one zero, their energies agreed within 0.13 meV per atom in nine of ten, but about one magnetic run in fifty ended in another state."}, "notes": ["A learned potential took the relaxation's first steps, and DFT finished it. No distortion of lower symmetry was looked for, except any that an order of spins or orbitals brings, so the crystal may be unstable against one.", "The hull is built from a list of measured and predicted phases of these elements, in the same method. Most of those were relaxed by a learned potential and then loosely by DFT, which in a few left the potential's cell as it was.", "In our tests the cohesive energies of 22 transition metals missed by 0.4 eV per atom on average, and a compound carries its elements' errors in proportion.", "The states at the Fermi level are averaged over about 0.1 eV.", "The formation energy is relative to hcp Sc (ferromagnetic in r²SCAN, unlike the real metal; the moments lower that metal by about 40 meV per Sc atom), bcc Nb and graphite."], "caution": "Some of these results are doubtful; see the notes after them.", "structure": {"cell": {"a": 3.231, "c": 24.425}, "sites": [["Sc", "6c", 0, 0, 0.2298], ["Nb", "3a", 0, 0, 0], ["C", "6c", 0, 0, 0.3862]], "relaxed_in": "r²SCAN", "before_relaxation": {"source": "a guess, made by putting other elements into another crystal's structure, and relaxing or resizing it with learned potentials", "space_group": "R-3m", "cell": {"a": 3.231, "c": 24.483}, "sites": [["Sc", "6c", 0, 0, 0.2301], ["Nb", "3a", 0, 0, 0], ["C", "6c", 0, 0, 0.3872]]}}, "values": {"formation_energy_eV_per_atom": -0.693, "energy_above_hull_meV_per_atom": 23, "cohesive_energy_eV_per_atom": 6.64, "band_gap_eV": 0.0, "states_at_fermi_level_per_eV_per_atom": 0.39, "unenhanced_sommerfeld_coefficient_mJ_per_K2_per_mol_of_atoms": 0.91, "density_g_per_cm3": 4.66, "volume_Å3_per_atom": 14.73, "magnetic_order": "antiferromagnetic", "kind_of_order_is_decided_in_this_method": true, "net_moment_μB_per_formula_unit": 0.0, "dimensions_of_bonding": 3, "is_polar": false, "nearest_neighbours_Å": {"Sc–C": 2.24, "Nb–C": 2.27}, "neighbours": {"Sc": "3 C at 2.24 Å, 3 Nb at 3.14 Å and 9 Sc (6 at 3.23 and 3 at 3.60 Å)", "Nb": "6 C at 2.27 Å, 6 Sc at 3.14 Å and 6 Nb at 3.23 Å [NbC₆ octahedron]", "C": "3 Sc at 2.24 Å and 3 Nb at 2.27 Å"}, "lowest_mixture_of_other_formulas": [{"formula": "Sc6Nb2C5", "space_group": "R-3m", "share_of_atoms": 0.65, "formation_energy_eV_per_atom": -0.679, "structure_is_from": "our own calculations"}, {"formula": "Sc2Nb2C3", "space_group": "C2/m", "share_of_atoms": 0.35, "formation_energy_eV_per_atom": -0.743, "structure_is_by_analogy": true}], "energy_above_that_mixture_meV_per_atom": 9}, "notes_on_the_results": {"notes": ["Through its 3 C, Sc shares edges with 3 Nb, and corners with 6 Sc (Sc–C–Sc 92°) and 3 Nb. Through its 6 C, Nb shares edges with 6 Sc and 6 Nb, and corners with 6 Sc.", "The crystal lies 23 meV per atom above another structure of this formula, one from our own calculations in space group P-3m1. That structure has a formation energy of −0.716 eV per atom and 14.6 Å³ per atom, and is listed with 5 atoms in its primitive cell. On its own mesh of k-points, that structure's gap is zero in r²SCAN.", "The relaxed crystal is itself among the listed phases, one built by analogy with a form of Sc₂ZrC₂.", "Only some starts reach its moments, and DFT often gives such a metal moments that the real one lacks, so this one's may not be real."]}, "run_times": {"relaxation_and_ground_state": ["The learned potential PET-MAD, first guess at the structure, which DFT may not use (5 atoms): 10 s on 4 vCPUs (AMD EPYC).", "r²SCAN single point, 10 runs: from 6 s (5 atoms, 512 k-points, light settings) to 35 s (5 atoms, 1,250 k-points, spin-polarised) on 4 vCPUs (AMD EPYC), summing to 2.1 min.", "r²SCAN single point, 2 runs (10 atoms, 256 k-points, spin-polarised, light settings): 13 to 25 s each on 16 vCPUs (AMD EPYC).", "r²SCAN relaxation (5 atoms, 675 k-points, 6 steps): 10 s on 4 vCPUs (AMD EPYC).", "r²SCAN relaxation (5 atoms, 675 k-points, spin-polarised, 6 steps): 14 s on 16 vCPUs (AMD EPYC).", "r²SCAN single point with band energies (5 atoms, 1,250 k-points, bands at 319 k-points, spin-polarised): 17 s on 16 vCPUs (AMD EPYC).", "Together these used 28 vCPU-minutes."]}}